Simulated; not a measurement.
{"material": "amorphous SiO₂/largely crystalline HfO₂ with an oxide layer of 50% Sn and 50% Te", "family": "dipole layers between amorphous silica and largely crystalline hafnia", "design": {"dopant": "Sn", "codopant": "Te", "share": 50}, "added_cations_1e14_per_cm2": {"Sn": 3.63, "Te": 3.63}, "method": "Learned potentials made this structure. NEP89 quenched the two films, and PET-MAD relaxed them, and then, with every mass set to 25 u, melted the middle of the stack at 5000 K, held it at 3200 K for 4.5 ps, cooled it to 1400 K in 9 ps and then to 100 K, and relaxed it. r²SCAN at 500 eV (PAW, Γ point, dipole correction) then relaxed it for up to 12 steps, towards 0.12 eV/Å. Atoms tagged 0 stayed where the potentials put them, and those tagged 2 moved as one body. The undoped stacks' and crystalline oxides' values were calculated beforehand in the DFT code, with the same PAW files. A threshold shift is the vacuum step of a blank, which is the same stack with a layer of HfO₂, less this stack's.", "check_against_measurements": "This method missed its check: for six elements, differences between mean shifts were 0.32 V off, where 0.25 was allowed and predicting no change gives 0.44. That supports a large change's direction, and not its size. The other quantities are unchecked. No measured shift was compared for Sn. No measured shift was compared for Te.", "limits": "There is no silicon channel, gate metal or fixed charge, and the layer was put at the interface by hand. The potentials have no explicit long-range electrostatics. PET-MAD's energies favour large dipoles more than r²SCAN's do, so it probably exaggerates differences between layers. The slab's free faces can set its gap. The melt's height is fixed by an assumed volume for each oxide, which the added thickness mostly repeats.", "note": "This is one small glass. Its step scatters from glass to glass by 0.6 to 1.2 V, depending on the layer, so only the mean of many is a prediction. A state's shares are as the DFT code divides it among the atoms, and another division would give other shares.", "zero_of_the_shifts": "The blank only adds HfO₂ to HfO₂, which should shift nothing, yet its vacuum step lies 0.26 ± 0.05 V from that of the stack with no layer, for an unknown cause. So the zero of these shifts is unsure by about that much, and those from the blank were mostly more negative than the measured ones.", "threshold_shift_of_all_cells_V": {"mean": -0.39, "standard_error": 0.078, "cells": 126, "mean_from_the_stack_with_no_layer": -0.134}, "r2SCAN": {"vacuum_step_hafnia_less_silica_eV": -1.399, "slab_gap_eV": 3.262, "highest_filled_state_shares": {"Si": 0.0, "O": 0.88, "Hf": 0.02, "Sn": 0.0, "Te": 0.1}, "lowest_empty_state_shares": {"Si": 0.01, "O": 0.44, "Hf": 0.03, "Sn": 0.09, "Te": 0.43}, "threshold_shift_V": -0.145, "largest_force_left_eV_per_angstrom": 0.146, "dopants": {"Sn": {"effective_coordination_number": 5.25, "oxygen_bond_angstrom": 2.042, "share_of_its_oxygens_on_Si": 0.25, "share_of_its_oxygens_on_Hf": 0.65}, "Te": {"effective_coordination_number": 3.3, "oxygen_bond_angstrom": 1.921, "share_of_its_oxygens_on_Si": 0.0, "share_of_its_oxygens_on_Hf": 0.77}}, "Si_O_Si_bridges": 44, "oxygens_on_one_Si": 8, "O_O_bonds": 0}, "structure_from_the_learned_potentials": {"cell_angstrom": [10.5, 10.5, 30.0], "elements": "Si O Si Si Si O O O O Si O O Si O O O O O Si O O Si O O Si Si O Si O Si O O O O Si O O Si O Si O O O Si Si O Si Si Si O Si O O O Si O O O O O O O O Si O O O O O Si O O Hf O Hf O O O O O O Hf O O O Hf Hf O Hf O O Hf Hf Hf O O Hf O Hf O O Hf Hf Hf O Hf O O O Hf O O Hf Hf Hf O O O O O O Hf O O Hf O O O O O O O O O O Hf O O Hf Hf O O O O Sn O O Sn Te O O Te O O Te O O O Te O O O O O Sn Sn O O", "tags": "000010011100010000011100110110011101101110000110110000111001101111001000221212122212212122222111211121122122221122122121122111222221111112111111111111111111111111111111", "positions_angstrom": [[8.664, 9.329, 6.404], [10.185, 8.838, 6.343], [7.684, 6.596, 6.257], [7.259, 2.282, 8.683], [7.94, 8.521, 11.786], [2.057, 10.131, 6.325], [5.978, 1.662, 7.889], [2.655, 5.198, 11.109], [3.919, 7.147, 12.25], [2.769, 2.363, 9.264], [9.453, 3.037, 5.41], [3.985, 9.291, 7.8], [4.941, 5.082, 6.43], [10.01, 10.193, 9.689], [10.035, 4.465, 7.659], [1.264, 8.725, 8.389], [8.048, 9.364, 7.924], [1.68, 3.224, 8.456], [7.469, 8.053, 8.723], [3.295, 9.916, 13.059], [3.568, 7.299, 9.637], [1.823, 9.917, 12.456], [6.226, 5.941, 5.914], [8.746, 0.332, 5.794], [5.248, 4.351, 9.356], [3.831, 6.29, 10.906], [8.416, 2.32, 7.568], [9.012, 0.588, 10.596], [4.146, 3.168, 9.523], [5.539, 1.998, 6.343], [4.389, 0.881, 6.073], [0.233, 7.784, 10.613], [9.045, 7.698, 12.626], [7.762, 1.286, 9.853], [3.386, 0.126, 7.114], [2.083, 1.961, 10.666], [0.364, 4.857, 10.096], [2.026, 5.938, 6.278], [8.351, 10.129, 11.758], [2.982, 10.5, 17.107], [6.738, 3.68, 9.317], [6.88, 1.986, 5.421], [7.811, 8.13, 5.656], [4.512, 8.522, 9.101], [0.859, 4.606, 8.573], [9.891, 1.798, 11.209], [0.901, 2.036, 11.767], [1.22, 8.806, 6.767], [1.13, 4.918, 11.533], [5.153, 5.387, 10.587], [9.922, 4.499, 6.03], [8.8, 5.603, 5.635], [1.813, 5.718, 7.878], [5.887, 7.891, 8.583], [0.094, 7.553, 12.22], [0.951, 3.536, 12.36], [5.919, 8.438, 17.54], [4.932, 5.23, 8.034], [3.539, 5.602, 5.812], [1.848, 9.754, 10.821], [1.15, 0.85, 12.842], [0.9, 5.006, 5.514], [4.839, 9.472, 10.398], [0.727, 9.117, 9.835], [7.943, 8.046, 10.243], [6.221, 0.101, 19.146], [4.967, 3.49, 6.119], [1.839, 7.519, 6.024], [0.923, 8.686, 13.02], [8.409, 1.913, 5.996], [7.998, 6.759, 7.871], [3.024, 1.074, 8.358], [6.262, 5.262, 23.064], [7.374, 3.512, 22.774], [4.664, 0.003, 20.456], [10.095, 0.009, 22.576], [3.456, 3.31, 18.586], [7.705, 1.762, 24.588], [6.577, 8.206, 12.525], [4.896, 1.759, 24.54], [10.094, 3.504, 22.572], [3.598, 0.009, 24.163], [3.459, 0.018, 18.745], [2.126, 0.008, 22.771], [7.376, 0.014, 22.774], [2.003, 8.755, 19.192], [1.01, 1.759, 23.053], [3.372, 7.263, 18.762], [1.012, 8.759, 23.055], [2.454, 8.76, 24.585], [2.453, 1.762, 24.579], [8.85, 3.509, 24.161], [1.012, 5.258, 23.054], [9.939, 3.554, 20.461], [8.587, 3.514, 18.976], [8.747, 1.64, 20.607], [6.263, 8.763, 23.062], [8.284, 7.061, 18.928], [9.796, 7.065, 20.452], [6.082, 3.499, 19.045], [4.846, 0.012, 22.58], [4.621, 6.974, 20.433], [6.698, 3.36, 15.791], [8.849, 0.011, 24.163], [7.707, 5.26, 24.59], [2.018, 1.807, 19.196], [10.148, 1.76, 24.532], [4.896, 5.26, 24.538], [2.124, 7.009, 22.772], [6.26, 1.762, 23.063], [4.805, 7.694, 15.354], [3.485, 1.769, 20.616], [3.599, 7.008, 24.164], [3.596, 3.509, 24.163], [9.951, 0.015, 20.485], [10.093, 7.008, 22.572], [4.896, 8.759, 24.535], [5.992, 8.58, 20.734], [2.453, 5.259, 24.584], [2.766, 5.405, 17.23], [5.986, 1.814, 20.956], [8.852, 7.009, 24.163], [7.706, 8.765, 24.589], [0.749, 1.829, 20.918], [4.66, 3.516, 20.448], [5.516, 2.866, 14.035], [4.845, 7.009, 22.579], [10.148, 5.257, 24.529], [4.845, 3.509, 22.58], [2.125, 3.511, 22.767], [10.148, 8.754, 24.531], [0.904, 3.572, 18.974], [0.706, 8.732, 20.922], [8.706, 8.921, 20.528], [3.455, 8.822, 20.691], [7.35, 5.192, 19.202], [5.004, 4.848, 16.21], [7.374, 7.013, 22.779], [7.277, 1.873, 19.262], [4.553, 6.686, 17.076], [9.187, 3.479, 15.905], [3.436, 5.215, 20.475], [8.754, 5.305, 20.712], [7.472, 1.794, 17.129], [1.944, 5.363, 19.104], [2.182, 1.422, 17.122], [4.184, 0.039, 16.07], [5.71, 9.384, 15.737], [6.501, 1.514, 13.218], [7.482, 5.09, 17.066], [5.993, 5.259, 20.967], [8.781, 0.589, 16.485], [0.88, 0.06, 19.1], [0.735, 5.291, 20.888], [3.588, 3.51, 16.614], [7.459, 4.908, 14.501], [2.128, 9.138, 17.153], [5.144, 2.425, 16.707], [8.856, 5.281, 15.698], [5.631, 6.28, 18.761], [5.762, 10.321, 13.797], [7.735, 1.709, 14.626], [0.563, 6.049, 12.536], [7.721, 9.667, 15.856], [7.259, 8.825, 19.034], [4.779, 8.907, 12.316], [8.71, 10.37, 18.348], [0.738, 7.032, 18.963]]}, "structure_after_r2SCAN": {"cell_angstrom": [10.5, 10.5, 30.0], "elements": "Si O Si Si Si O O O O Si O O Si O O O O O Si O O Si O O Si Si O Si O Si O O O O Si O O Si O Si O O O Si Si O Si Si Si O Si O O O Si O O O O O O O O Si O O O O O Si O O Hf O Hf O O O O O O Hf O O O Hf Hf O Hf O O Hf Hf Hf O O Hf O Hf O O Hf Hf Hf O Hf O O O Hf O O Hf Hf Hf O O O O O O Hf O O Hf O O O O O O O O O O Hf O O Hf Hf O O O O Sn O O Sn Te O O Te O O Te O O O Te O O O O O Sn Sn O O", "tags": "000010011100010000011100110110011101101110000110110000111001101111001000221212122212212122222111211121122122221122122121122111222221111112111111111111111111111111111111", "positions_angstrom": [[8.664, 9.329, 6.404], [10.185, 8.838, 6.343], [7.684, 6.596, 6.257], [7.259, 2.282, 8.683], [8.022, 8.761, 11.767], [2.057, 10.131, 6.325], [5.978, 1.662, 7.889], [2.691, 5.268, 11.172], [4.091, 7.155, 12.278], [2.794, 2.379, 9.254], [9.453, 3.037, 5.41], [3.985, 9.291, 7.8], [4.941, 5.082, 6.43], [10.069, 10.378, 9.473], [10.035, 4.465, 7.659], [1.264, 8.725, 8.389], [8.048, 9.364, 7.924], [1.68, 3.224, 8.456], [7.469, 8.053, 8.723], [3.342, 10.211, 12.853], [3.582, 7.284, 9.647], [1.846, 10.085, 12.371], [6.226, 5.941, 5.914], [8.746, 0.332, 5.794], [5.263, 4.364, 9.344], [3.896, 6.319, 10.93], [8.416, 2.32, 7.568], [9.134, 0.73, 10.478], [4.182, 3.167, 9.499], [5.539, 1.998, 6.343], [4.389, 0.881, 6.073], [0.171, 7.958, 10.576], [9.097, 7.881, 12.626], [7.763, 1.317, 9.862], [3.386, 0.126, 7.114], [2.171, 2.075, 10.707], [0.401, 4.918, 10.094], [2.026, 5.938, 6.278], [8.674, 10.262, 11.685], [2.836, 11.781, 16.408], [6.757, 3.695, 9.302], [6.88, 1.986, 5.421], [7.811, 8.13, 5.656], [4.512, 8.522, 9.101], [0.859, 4.606, 8.573], [9.975, 2.0, 11.017], [0.928, 2.176, 11.731], [1.22, 8.806, 6.767], [1.152, 5.019, 11.534], [5.191, 5.375, 10.594], [9.922, 4.499, 6.03], [8.8, 5.603, 5.635], [1.813, 5.718, 7.878], [5.887, 7.891, 8.583], [0.136, 7.709, 12.172], [0.956, 3.652, 12.381], [5.682, 9.686, 16.906], [4.932, 5.23, 8.034], [3.539, 5.602, 5.812], [1.807, 9.911, 10.743], [1.07, 0.96, 12.789], [0.9, 5.006, 5.514], [4.828, 9.432, 10.417], [0.708, 9.253, 9.768], [7.887, 8.138, 10.273], [6.032, 1.384, 18.454], [4.967, 3.49, 6.119], [1.839, 7.519, 6.024], [1.061, 8.777, 12.96], [8.409, 1.913, 5.996], [7.998, 6.759, 7.871], [3.024, 1.074, 8.358], [6.109, 6.568, 22.367], [7.221, 4.818, 22.076], [4.484, 1.309, 19.766], [9.942, 1.316, 21.879], [3.264, 4.635, 17.878], [7.551, 3.069, 23.89], [6.708, 8.795, 12.637], [4.742, 3.065, 23.842], [9.941, 4.811, 21.874], [3.445, 1.315, 23.465], [3.292, 1.315, 18.048], [1.972, 1.314, 22.073], [7.222, 1.32, 22.077], [1.843, 10.059, 18.502], [0.857, 3.065, 22.356], [3.202, 8.546, 18.094], [0.859, 10.065, 22.358], [2.3, 10.066, 23.888], [2.3, 3.068, 23.882], [8.697, 4.815, 23.463], [0.859, 6.564, 22.357], [9.781, 4.854, 19.776], [8.427, 4.784, 18.307], [8.589, 2.975, 20.017], [6.11, 10.069, 22.365], [8.08, 8.371, 18.236], [9.627, 8.377, 19.759], [5.92, 4.766, 18.358], [4.693, 1.318, 21.882], [4.466, 8.265, 19.746], [6.448, 4.558, 15.142], [8.696, 1.318, 23.465], [7.553, 6.566, 23.892], [1.855, 3.106, 18.49], [9.994, 3.066, 23.835], [4.743, 6.567, 23.841], [1.971, 8.315, 22.074], [6.106, 3.068, 22.366], [4.845, 8.899, 14.589], [3.318, 3.072, 19.91], [3.445, 8.314, 23.466], [3.443, 4.815, 23.465], [9.781, 1.336, 19.778], [9.94, 8.314, 21.875], [4.743, 10.065, 23.838], [5.838, 9.862, 20.032], [2.3, 6.565, 23.887], [2.572, 6.733, 16.551], [5.817, 3.101, 20.266], [8.699, 8.316, 23.466], [7.553, 10.072, 23.892], [0.602, 3.131, 20.205], [4.497, 4.816, 19.747], [5.458, 3.84, 13.39], [4.692, 8.316, 21.882], [9.995, 6.564, 23.832], [4.692, 4.816, 21.883], [1.972, 4.817, 22.07], [9.995, 10.061, 23.834], [0.737, 4.886, 18.278], [0.542, 10.044, 20.217], [8.544, 10.22, 19.841], [3.291, 10.126, 20.002], [7.182, 6.464, 18.503], [4.783, 6.114, 15.526], [7.221, 8.319, 22.082], [7.144, 3.142, 18.634], [4.365, 7.933, 16.408], [9.119, 4.659, 15.331], [3.268, 6.51, 19.794], [8.604, 6.61, 19.996], [7.234, 3.082, 16.479], [1.774, 6.67, 18.424], [2.033, 2.702, 16.409], [4.057, 1.272, 15.39], [5.63, 10.666, 15.141], [6.506, 2.523, 12.629], [7.298, 6.303, 16.387], [5.836, 6.568, 20.263], [8.634, 1.976, 15.855], [0.716, 1.359, 18.389], [0.583, 6.609, 20.195], [3.332, 4.806, 15.907], [7.323, 5.974, 13.859], [1.997, 10.408, 16.454], [4.855, 3.7, 16.005], [8.702, 6.417, 15.05], [5.419, 7.492, 18.043], [5.824, 11.376, 13.237], [7.704, 2.83, 14.067], [0.565, 6.191, 12.483], [7.622, 10.932, 15.489], [7.095, 10.146, 18.354], [4.787, 8.982, 12.405], [8.529, 11.857, 17.816], [0.562, 8.334, 18.263]]}, "run_times": ["melt and quench of 2 cells with the learned potential PET-MAD, 64 runs (168 atoms): 2,907 to 5,144 s each on 4 vCPUs (AMD EPYC).", "r²SCAN relaxation, 128 runs (168 atoms): 144 to 926 s each on 16 vCPUs (AMD EPYC, Intel Xeon).", "HSE06 single point, 4 runs (168 atoms): 432 to 620 s each on 16 vCPUs (AMD EPYC)."]}